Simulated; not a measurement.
{"material": "amorphous Ta₄₄W₃₃Nb₂₃ oxide", "family": "optical oxide films and glasses", "design": {"base": "Ta", "second": "Nb", "second_percent": 23, "third": "W", "third_percent": 33, "fourth": null, "fourth_percent": 0}, "nominal_atomic_percent": {"Nb": 6.28, "O": 72.71, "Ta": 12.01, "W": 9.0}, "method": "One cell of this glass, which learned potentials quenched from the melt and DFT then relaxed. One cell's values scatter about the glass's. Springs kept the hot anions from pairing. So fast a quench leaves more disorder than a real glass has, and the composition may really crystallise or unmix. VASP then calculated the cells in r²SCAN+rVV10 at one k-point, without spin. A cell counts as relaxed if no force is over 0.15 eV/Å. A learned potential proposes how the ions follow a strain or a field, and directions in which it slides are pinned. That can leave one cell's modulus a fifth too high. The moduli are Voigt's averages, an upper bound. Neighbours are counted within 1.32 times the cation's usual distance to its three nearest anions, and their means are over the cations. The mean bond length averages each kind of bond's median. The formation energy is from the elements' crystals and molecules, whose runs had their own cutoff and k-meshes, with no correction. The electrons' responses are plain r²SCAN's. The spectrum is of independent electrons on a finer mesh, with the empty bands raised by HSE06's shift. Tauc's line is fitted where α is 30,000 to 200,000 per cm, and no gap is given where it ends well below the cells' lowest transitions. The index is at 633 nm, from ε∞ in a finite field, with that spectrum's dispersion.", "check_against_measurements": {"summary": "Against measurements on dense films and bulk glasses of oxides and oxynitrides, this method's mean error, and its root-mean-square error in a change, were: density 1% low and 5% (45 cases); Young's modulus 18% low and 21% (29 cases); index 1% high and 3% (34 cases); dielectric constant κ 3% low and 37% (76 cases); Tauc gap 13% low and 23% (31 cases, and 1 with no value). Over amorphous materials of all sorts, they were 1% high and 2% for 50 bond lengths, and 1% high and 13% for 53 coordination numbers. No formation energy or thermal conductivity was compared.", "properties": {"density": {"bar": "met", "least_change_taken_as_resolved": "12%"}, "Young's modulus": {"bar": "missed, with an error in a change of 21% (23% among films), against a bar of 11% and 64% for predicting no change", "least_change_taken_as_resolved": "26%"}, "refractive index": {"bar": "missed, with an error in a change of 4.1% among films, against a bar of 3.5% and 19% for predicting no change", "least_change_taken_as_resolved": "7%"}, "dielectric constant κ": {"bar": "missed, with an error in a change of 37% (45% among films), against a bar of 15% and 90% for predicting no change", "least_change_taken_as_resolved": "57%"}, "Tauc gap": {"bar": "missed, with an error in a change of 23%, against a bar of 9% and 39% for predicting no change", "least_change_taken_as_resolved": "26%"}, "mean bond length": {"bar": "missed, with an error in a change of 2.7% among films, against a bar of 2% and 22% for predicting no change", "least_change_taken_as_resolved": "4%"}, "mean coordination number": {"bar": "missed, with an error in a change of 13% (15% among films), against a bar of 10% and 69% for predicting no change", "least_change_taken_as_resolved": "17%"}}}, "atoms_in_the_cell": {"Nb": 7, "O": 72, "Ta": 11, "W": 9}, "density_g_per_cm3": 6.034, "youngs_modulus_gpa": 72.125, "mean_coordination": 5.63, "mean_bond_length_angstrom": 1.933, "formation_energy_ev_per_atom": -2.682, "static_dielectric_constant": 19.452, "refractive_index": 2.084, "tauc_gap_ev": 3.898, "bulk_modulus_gpa": 44.794, "shear_modulus_gpa": 29.28, "electronic_dielectric_constant": 4.112, "hse06_gap_between_levels_at_gamma_ev": 3.816, "failures": [], "structure_from_the_learned_potential": {"cubic_cell_side_angstrom": 11.846, "positions_angstrom": {"Nb": [[10.922, 10.562, 5.174], [3.769, 1.871, 3.114], [4.412, 5.598, 3.061], [4.244, 0.324, 10.811], [7.69, 9.883, 6.918], [5.68, 10.499, 2.509], [5.244, 7.945, 5.168]], "O": [[5.609, 3.998, 4.147], [6.231, 8.854, 1.555], [9.461, 7.062, 4.561], [9.424, 5.068, 0.617], [7.386, 11.102, 2.27], [9.288, 9.384, 1.918], [0.636, 2.451, 3.742], [5.423, 4.518, 9.695], [2.007, 10.376, 4.184], [8.562, 8.097, 6.945], [6.454, 7.457, 9.824], [7.055, 5.92, 7.568], [3.756, 11.19, 6.044], [2.959, 5.832, 1.841], [0.506, 5.294, 0.693], [5.006, 9.112, 11.153], [4.973, 11.21, 9.624], [7.959, 4.434, 5.554], [4.895, 0.328, 3.619], [11.233, 11.673, 6.964], [2.306, 4.149, 6.103], [3.966, 2.096, 5.165], [6.001, 8.782, 6.645], [2.23, 1.145, 2.456], [5.066, 1.36, 7.537], [6.767, 6.835, 4.999], [11.089, 7.128, 2.077], [11.484, 3.837, 5.717], [4.777, 2.44, 1.718], [0.458, 9.581, 6.164], [11.52, 0.123, 4.092], [3.767, 1.835, 9.659], [1.758, 7.92, 3.371], [6.621, 11.291, 6.072], [0.774, 10.932, 1.704], [9.184, 2.629, 4.602], [5.656, 9.537, 4.128], [7.113, 6.661, 0.131], [8.074, 0.768, 0.233], [7.217, 3.659, 0.453], [4.261, 5.852, 5.134], [0.449, 1.274, 0.42], [5.726, 1.984, 10.904], [10.82, 9.188, 3.916], [0.757, 5.472, 3.532], [4.666, 7.368, 3.252], [4.937, 3.841, 7.342], [10.603, 10.783, 11.661], [2.51, 11.369, 11.303], [7.797, 9.811, 11.491], [3.387, 8.311, 5.8], [7.939, 4.544, 2.906], [6.613, 1.932, 5.257], [11.063, 3.442, 10.824], [7.909, 10.435, 8.51], [4.383, 6.689, 8.065], [9.168, 10.497, 5.709], [0.378, 11.687, 9.657], [7.224, 2.085, 2.619], [7.016, 2.419, 8.813], [1.513, 8.319, 0.958], [10.163, 0.345, 1.972], [9.732, 5.404, 6.896], [5.366, 0.08, 0.728], [11.021, 2.86, 1.812], [9.538, 2.62, 7.45], [8.385, 6.915, 2.23], [3.069, 3.837, 3.651], [5.751, 5.333, 1.808], [11.177, 9.301, 8.671], [3.75, 10.008, 1.987], [2.06, 10.271, 7.878]], "Ta": [[2.031, 9.603, 2.415], [9.068, 11.072, 0.916], [2.438, 9.859, 5.973], [8.358, 6.5, 6.062], [1.29, 6.717, 1.964], [1.149, 4.017, 4.554], [6.532, 1.713, 0.735], [5.197, 0.574, 5.873], [0.085, 1.088, 2.455], [4.146, 4.023, 5.682], [0.61, 11.479, 11.563]], "W": [[9.703, 3.685, 6.157], [9.731, 7.888, 2.889], [10.972, 4.129, 0.527], [7.548, 5.252, 1.256], [5.808, 6.125, 8.816], [6.542, 8.533, 11.617], [5.345, 2.694, 8.933], [0.252, 10.63, 8.152], [7.401, 3.078, 4.129]]}}, "structure_relaxed_by_dft": {"cubic_cell_side_angstrom": 11.445, "positions_angstrom": {"Nb": [[10.53, 10.524, 5.266], [4.007, 1.327, 2.532], [4.348, 5.504, 2.892], [3.781, 10.827, 9.494], [7.492, 9.563, 7.134], [5.576, 9.813, 2.461], [4.894, 7.607, 5.198]], "O": [[5.648, 4.039, 3.951], [5.608, 8.673, 0.839], [9.204, 6.499, 4.426], [9.336, 5.112, 0.405], [7.198, 10.572, 2.119], [9.313, 9.425, 2.245], [0.641, 2.371, 3.602], [4.865, 4.452, 9.431], [1.29, 10.001, 4.544], [8.422, 8.011, 6.493], [5.148, 7.201, 9.708], [6.943, 6.038, 7.825], [3.412, 11.194, 5.996], [3.049, 5.881, 1.498], [0.714, 5.534, 0.021], [5.24, 9.926, 10.084], [2.932, 9.84, 8.169], [7.776, 4.228, 5.553], [5.144, 11.427, 3.737], [9.656, 9.553, 8.074], [2.313, 3.762, 5.812], [4.012, 1.983, 4.396], [5.974, 8.726, 6.447], [2.241, 1.107, 2.206], [4.595, 2.146, 6.671], [6.479, 6.494, 5.162], [10.793, 7.14, 2.013], [11.214, 4.265, 5.388], [4.675, 2.795, 1.624], [0.415, 10.836, 6.648], [10.79, 0.29, 3.945], [4.091, 1.1, 8.782], [1.729, 7.483, 3.286], [6.262, 11.179, 6.82], [0.586, 10.505, 2.06], [9.158, 2.713, 4.352], [5.996, 8.92, 3.982], [7.225, 6.759, 11.13], [7.64, 0.756, 0.027], [7.104, 3.767, 0.325], [4.048, 5.704, 4.925], [0.55, 0.698, 0.278], [5.432, 2.228, 10.355], [10.351, 8.797, 4.447], [0.713, 5.147, 2.78], [4.45, 7.314, 3.227], [4.894, 4.335, 7.128], [10.266, 10.237, 11.347], [2.563, 10.762, 10.873], [7.845, 9.413, 11.255], [3.252, 8.583, 5.44], [7.922, 4.56, 2.706], [6.637, 1.797, 5.015], [10.777, 3.512, 9.935], [7.151, 8.87, 8.881], [4.32, 6.855, 7.133], [8.772, 10.624, 5.895], [0.632, 9.361, 9.741], [7.12, 2.113, 2.405], [6.8, 2.596, 8.177], [1.429, 8.492, 0.955], [9.75, 0.784, 1.716], [9.401, 5.14, 7.066], [5.11, 0.37, 1.196], [11.221, 2.944, 1.245], [9.832, 2.308, 7.1], [8.083, 7.056, 2.116], [3.055, 4.075, 3.435], [5.763, 5.597, 1.608], [10.562, 7.045, 9.018], [3.533, 9.939, 2.477], [0.856, 8.32, 7.055]], "Ta": [[1.875, 9.306, 2.912], [8.733, 10.848, 0.912], [2.099, 9.818, 6.395], [8.14, 6.242, 5.99], [1.32, 6.578, 1.594], [1.221, 3.978, 4.162], [6.232, 1.929, 0.54], [5.084, 0.543, 5.607], [0.131, 1.096, 2.177], [4.125, 3.73, 5.391], [0.719, 10.284, 0.034]], "W": [[9.629, 3.617, 6.031], [9.5, 7.794, 3.009], [10.871, 4.221, 0.032], [7.509, 5.361, 1.127], [5.269, 5.994, 8.355], [6.504, 8.408, 10.653], [5.152, 2.767, 8.499], [11.088, 8.567, 8.435], [7.348, 3.039, 3.936]]}}, "run_times": ["melt and quench on the learned potential PET-MAD-S 1.6 (with VASP's single points, to correct its pressure), 6 runs (99 atoms): 6,973 to 14,749 s each on 4 vCPUs (AMD EPYC).", "r²SCAN+rVV10 relaxation in VASP, 6 runs (99 atoms): 813 to 7,604 s each on 16 vCPUs (AMD EPYC, Intel Xeon).", "r²SCAN response to a field in VASP, 4 runs (99 atoms): 3,031 to 4,730 s each on 16 vCPUs (AMD EPYC, Intel Xeon).", "r²SCAN+rVV10 force constants in VASP, 4 runs (99 atoms): 703 to 1,380 s each on 16 vCPUs (AMD EPYC, Intel Xeon).", "r²SCAN+rVV10 elastic constants in VASP, 5 runs (99 atoms): 1,314 to 3,713 s each on 16 vCPUs (AMD EPYC, Intel Xeon).", "HSE06 levels in VASP, 4 runs (99 atoms): 272 to 369 s each on 16 vCPUs (AMD EPYC, Intel Xeon).", "r²SCAN optical spectrum in VASP, 4 runs (99 atoms): 906 to 1,223 s each on 16 vCPUs (AMD EPYC).", "r²SCAN+rVV10 elastic constants in VASP, with no result: 2,457 s on 16 vCPUs (AMD EPYC).", "r²SCAN response to a field in VASP (again, by damped steps, as the Born charges had missed their sum rule) (99 atoms): 6,957 s on 16 vCPUs (AMD EPYC)."]}